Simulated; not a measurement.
{"formula": "C4H2Ag2O4", "space_group": "P2_1/c", "property": "band gap", "method": {"name": "HSE06, without phonons or spin–orbit coupling, but for the values that name the coupling", "program": "dft", "known_error": "In our tests on 80 compounds of Cu or Ag, HSE06 missed the measured gap by 0.35 eV on average, and was usually too narrow."}, "notes": ["HSE06's band edges were sought on its k-mesh, at points where the ground state's bands lie at or near their edges, and where its own levels pointed to a narrower gap. So a place that symmetry doesn't fix is usually taken from those bands, and is only rough.", "Coordinates of k are in the reciprocal axes of the conventional cell."], "structure": {"cell": {"a": 5.207, "b": 9.065, "c": 11.188, "beta": 103.1}, "sites": [["Ag", "4e", 0.015, 0.1718, 0.4932], ["Ag", "4e", 0.426, 0.1316, 0.1096], ["H", "4e", 0.0238, 0.6864, 0.3004], ["H", "4e", 0.3888, 0.1973, 0.3496], ["C", "4e", 0.0121, 0.0455, 0.8561], ["C", "4e", 0.0988, 0.0881, 0.2155], ["C", "4e", 0.326, 0.0924, 0.3047], ["C", "4e", 0.4863, 0.5375, 0.8605], ["O", "4e", 0.1386, 0.6528, 0.6386], ["O", "4e", 0.2518, 0.0379, 0.9129], ["O", "4e", 0.2682, 0.0302, 0.6337], ["O", "4e", 0.3732, 0.6403, 0.904]], "relaxed_in": "r²SCAN+rVV10", "starting_structure": "a measured one from the Crystallography Open Database"}, "values": {"band_gap_eV": 3.05, "gap_type": "indirect", "valence_top_at": "near k = (0.38, 0, −0.12)", "conduction_bottom_at": "near k = (0.17, 0, −0.11)", "least_direct_gap_eV": 3.12, "least_direct_gap_at": "near k = (0.3, 0, −0.2)", "band_gap_with_spin_orbit_eV": 3.03}, "ground_state": {"method": "r²SCAN+rVV10", "program": "dft", "energy_above_hull_meV_per_atom": 265, "band_gap_eV": 1.96, "magnetic_order": "none"}, "notes_on_the_results": {"notes": ["At their nearest, the two edges' k-points lie 0.26 Å⁻¹ apart.", "The gap with spin–orbit coupling is HSE06's, less the 0.02 eV that the coupling takes from the gap in r²SCAN on this structure."]}, "run_times": {"this_property": ["HSE06 single point with band energies (48 atoms, 20 k-points, bands at 9 k-points): 1.8 min on 16 vCPUs (AMD EPYC).", "r²SCAN single point, 2 runs (48 atoms): 9 s (20 k-points) and 19 s (72 k-points) on 16 vCPUs (AMD EPYC).", "r²SCAN single point with band energies, 3 runs (48 atoms, 20 k-points): from 13 s (bands at 20 k-points) to 33 s (bands at 75 k-points) on 16 vCPUs (AMD EPYC), summing to 61 s.", "r²SCAN+SOC single point with band energies (48 atoms, 20 k-points, with a search for the band edges over many further k-points): 34 s on 16 vCPUs (AMD EPYC).", "Together these used 61 vCPU-minutes.", "Of these, the runs added for a study of the band edges with spin–orbit coupling (methods run: r²SCAN, r²SCAN+SOC) used 33 vCPU-minutes.", "A calculation may also rest on runs that weren't added for it."]}}